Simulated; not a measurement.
{"material": "amorphous SiO₂/largely crystalline HfO₂ with an oxide layer of 50% La and 50% Pr", "family": "dipole layers between amorphous silica and largely crystalline hafnia", "design": {"dopant": "Pr", "codopant": "La", "share": 50}, "added_cations_1e14_per_cm2": {"La": 3.63, "Pr": 3.63}, "method": "Learned potentials made this structure. NEP89 quenched the two films, and PET-MAD relaxed them, and then, with every mass set to 25 u, melted the middle of the stack at 5000 K, held it at 3200 K for 4.5 ps, cooled it to 1400 K in 9 ps and then to 100 K, and relaxed it. r²SCAN in our DFT code at 500 eV (PAW, Γ point, dipole correction) then relaxed it for up to 12 steps, towards 0.12 eV/Å. Atoms tagged 0 stayed where the potentials put them, and those tagged 2 moved as one body. The undoped stacks' and crystalline oxides' values were calculated beforehand in our DFT code, with the same PAW files. A threshold shift is the vacuum step of a blank, which is the same stack with a layer of HfO₂, less this stack's. The learned potential is poor for open 4f shells, so it melted La in place of Pr, and only the DFT relaxation tells the two apart. There Pr is trivalent, with its 4f electrons held in the core, so their levels are left out of the gap.", "check_against_measurements": "This method missed its check: for six elements, differences between mean shifts were 0.32 V off, where 0.25 was allowed and predicting no change gives 0.44. That supports a large change's direction, and not its size. The other quantities are unchecked. No measured shift was compared for Pr.", "limits": "There is no silicon channel, gate metal or fixed charge, and the layer was put at the interface by hand. The potentials have no explicit long-range electrostatics. PET-MAD's energies favour large dipoles more than r²SCAN's do, so it probably exaggerates differences between layers. The slab's free faces can set its gap. The melt's height is fixed by an assumed volume for each oxide, which the added thickness mostly repeats.", "note": "This is one small glass. Its step scatters from glass to glass by 0.6 to 1.2 V, depending on the layer, so only the mean of many is a prediction. A state's shares are as our DFT code divides it among the atoms, and another division would give other shares.", "caution": "Some of these results are doubtful; see the notes after them.", "zero_of_the_shifts": "The blank only adds HfO₂ to HfO₂, which should shift nothing, yet its vacuum step lies 0.26 ± 0.05 V from that of the stack with no layer, for an unknown cause. So the zero of these shifts is unsure by about that much, and those from the blank were mostly more negative than the measured ones.", "threshold_shift_of_all_cells_V": {"mean": -0.665, "standard_error": 0.074, "cells": 126, "mean_from_the_stack_with_no_layer": -0.4}, "r2SCAN": {"vacuum_step_hafnia_less_silica_eV": -0.536, "slab_gap_eV": 4.411, "highest_filled_state_shares": {"O": 0.96, "Si": 0.0, "Hf": 0.04, "Pr": 0.0, "La": 0.0}, "lowest_empty_state_shares": {"O": 0.44, "Si": 0.06, "Hf": 0.3, "Pr": 0.02, "La": 0.18}, "threshold_shift_V": -1.056, "largest_force_left_eV_per_angstrom": 0.096, "dopants": {"La": {"effective_coordination_number": 4.72, "oxygen_bond_angstrom": 2.405, "share_of_its_oxygens_on_Si": 0.4, "share_of_its_oxygens_on_Hf": 0.75}, "Pr": {"effective_coordination_number": 5.67, "oxygen_bond_angstrom": 2.425, "share_of_its_oxygens_on_Si": 0.35, "share_of_its_oxygens_on_Hf": 0.75}}, "Si_O_Si_bridges": 40, "oxygens_on_one_Si": 16, "O_O_bonds": 0}, "structure_from_the_learned_potentials": {"cell_angstrom": [10.5, 10.5, 29.0], "elements": "O O O Si O Si O Si O O O Si Si O Si O Si O O Si O O O Si Si O O O Si Si O Si O Si O Si O Si O Si O O Si O Si O O O O Si O O O O O O O O O O Si O Si O Si O O O O O Si O O O O O Hf O Hf Hf Hf Hf O O O O Hf O O Hf O O Hf O O Hf O O Hf O O O Hf O O O O Hf O Hf Hf O O O Hf O Hf O Hf O Hf O O Hf O O O O O O O O O O Hf Hf O Hf O Hf O O Hf O O O Pr La O O Pr O La La O O Pr Pr La O O O O O", "tags": "00010110010111000001011011011100011010101001101101001010110000110101000111112111221121212222221222112111212122122211121211122221211211212212211211111111111111111111", "positions_angstrom": [[5.747, 2.725, 7.396], [1.735, 3.892, 5.428], [0.318, 4.396, 7.574], [6.365, 2.93, 8.888], [6.294, 5.914, 7.256], [3.952, 4.584, 10.136], [8.969, 3.485, 11.398], [0.259, 4.372, 5.947], [9.318, 0.576, 5.166], [9.254, 7.88, 11.806], [5.131, 6.697, 5.16], [9.631, 9.259, 11.126], [1.139, 4.88, 8.907], [0.102, 10.152, 12.078], [8.843, 1.992, 5.826], [10.344, 5.91, 5.543], [7.461, 5.685, 8.358], [9.013, 8.357, 5.806], [1.593, 8.544, 7.53], [5.794, 7.111, 10.382], [6.5, 4.325, 5.205], [5.329, 8.578, 9.746], [8.228, 10.0, 10.653], [5.953, 2.95, 5.807], [1.293, 8.105, 9.072], [4.633, 6.048, 9.976], [3.918, 0.04, 8.393], [0.436, 4.06, 10.115], [10.232, 2.709, 10.777], [4.08, 8.91, 8.756], [9.634, 3.344, 5.336], [9.035, 6.769, 6.008], [1.346, 0.962, 8.198], [1.115, 0.758, 12.713], [2.7, 0.53, 12.343], [6.416, 5.857, 5.627], [0.123, 8.922, 9.808], [2.049, 9.017, 6.047], [6.975, 1.638, 9.635], [10.226, 0.905, 8.229], [7.179, 6.533, 9.718], [4.352, 7.884, 7.499], [3.193, 3.701, 6.156], [0.955, 6.497, 9.19], [2.283, 6.288, 14.141], [0.735, 9.336, 5.19], [2.779, 8.479, 9.706], [3.206, 4.99, 14.568], [9.304, 1.963, 7.395], [4.539, 0.904, 15.653], [8.743, 6.346, 7.58], [9.842, 10.011, 7.502], [0.678, 2.183, 11.988], [4.4, 3.028, 5.242], [5.814, 7.357, 11.96], [3.531, 5.275, 6.637], [5.094, 3.448, 9.768], [2.712, 4.557, 9.069], [7.236, 1.981, 5.491], [2.794, 10.474, 6.155], [9.833, 9.723, 5.902], [7.792, 6.409, 5.052], [7.115, 0.667, 10.99], [7.626, 1.43, 12.304], [3.943, 6.858, 6.263], [9.961, 1.472, 9.748], [7.516, 4.09, 8.675], [5.818, 0.698, 16.687], [2.828, 7.73, 5.449], [3.059, 2.506, 7.278], [2.815, 0.906, 7.507], [3.53, 4.208, 11.622], [6.418, 7.411, 15.36], [4.988, 10.163, 14.6], [7.276, 2.557, 14.926], [2.999, 5.616, 17.541], [0.425, 5.602, 23.517], [0.233, 4.344, 18.508], [7.908, 3.202, 13.191], [7.941, 1.58, 16.399], [2.176, 8.267, 22.412], [7.424, 5.603, 23.517], [5.509, 4.949, 16.126], [9.126, 4.664, 13.935], [7.425, 6.855, 21.934], [6.17, 5.819, 18.945], [9.174, 8.266, 22.415], [2.829, 0.331, 19.44], [7.422, 4.131, 22.13], [5.671, 3.015, 22.419], [0.423, 9.382, 22.13], [9.172, 4.455, 23.944], [7.425, 0.351, 23.523], [7.422, 1.604, 21.942], [3.739, 8.254, 17.892], [0.424, 0.35, 23.524], [5.678, 9.704, 23.945], [2.174, 4.453, 23.947], [1.192, 1.008, 16.298], [2.359, 3.045, 20.297], [7.427, 9.384, 22.126], [1.318, 5.995, 12.914], [7.248, 9.192, 19.606], [7.537, 2.717, 17.976], [5.669, 1.647, 23.896], [4.104, 3.141, 18.179], [2.172, 6.895, 23.885], [3.59, 4.001, 16.41], [5.674, 6.898, 23.887], [3.923, 5.603, 23.515], [4.046, 1.86, 19.684], [3.92, 4.13, 22.127], [9.172, 9.702, 23.948], [9.175, 1.645, 23.896], [1.949, 7.533, 17.197], [8.954, 8.277, 20.187], [6.46, 9.304, 15.995], [2.171, 1.643, 23.898], [0.488, 2.769, 19.564], [5.671, 4.457, 23.941], [3.905, 9.183, 19.594], [5.658, 3.036, 20.341], [5.59, 8.28, 20.331], [2.172, 3.012, 22.422], [0.424, 6.854, 21.932], [3.924, 6.855, 21.932], [2.176, 9.701, 23.943], [0.503, 7.228, 18.468], [9.176, 6.896, 23.889], [8.374, 0.291, 19.247], [2.279, 8.344, 20.309], [0.424, 1.603, 21.94], [3.166, 0.6, 16.395], [0.539, 1.29, 18.35], [9.172, 3.015, 22.421], [6.69, 6.214, 17.104], [3.921, 1.604, 21.94], [5.677, 8.267, 22.413], [9.097, 2.98, 20.312], [3.926, 0.35, 23.523], [3.928, 9.383, 22.129], [5.651, 0.389, 19.634], [7.354, 1.972, 19.73], [0.424, 4.13, 22.13], [4.402, 2.371, 14.958], [1.128, 9.456, 17.052], [0.399, 9.588, 19.306], [9.871, 5.773, 11.988], [9.826, 2.113, 16.116], [1.0, 0.792, 14.311], [5.373, 5.873, 13.878], [1.81, 3.037, 16.28], [4.481, 2.369, 12.527], [10.313, 4.413, 16.049], [3.414, 7.421, 13.796], [8.569, 5.712, 17.23], [4.183, 9.205, 12.436], [9.36, 5.942, 19.44], [4.176, 5.348, 19.63], [6.22, 4.038, 12.721], [5.573, 0.303, 11.421], [1.374, 6.643, 15.47], [8.138, 10.136, 15.814], [6.893, 8.395, 17.804]]}, "structure_after_r2SCAN": {"cell_angstrom": [10.5, 10.5, 29.0], "elements": "O O O Si O Si O Si O O O Si Si O Si O Si O O Si O O O Si Si O O O Si Si O Si O Si O Si O Si O Si O O Si O Si O O O O Si O O O O O O O O O O Si O Si O Si O O O O O Si O O O O O Hf O Hf Hf Hf Hf O O O O Hf O O Hf O O Hf O O Hf O O Hf O O O Hf O O O O Hf O Hf Hf O O O Hf O Hf O Hf O Hf O O Hf O O O O O O O O O O Hf Hf O Hf O Hf O O Hf O O O Pr La O O Pr O La La O O Pr Pr La O O O O O", "tags": "00010110010111000001011011011100011010101001101101001010110000110101000111112111221121212222221222112111212122122211121211122221211211212212211211111111111111111111", "positions_angstrom": [[5.747, 2.725, 7.396], [1.735, 3.892, 5.428], [0.318, 4.396, 7.574], [6.357, 2.936, 8.888], [6.294, 5.914, 7.256], [3.962, 4.612, 10.099], [8.857, 3.455, 11.296], [0.259, 4.372, 5.947], [9.318, 0.576, 5.166], [9.078, 7.907, 11.787], [5.131, 6.697, 5.16], [9.522, 9.224, 11.041], [1.129, 4.856, 8.92], [-0.014, 10.151, 11.946], [8.843, 1.992, 5.826], [10.344, 5.91, 5.543], [7.461, 5.685, 8.358], [9.013, 8.357, 5.806], [1.593, 8.544, 7.53], [5.772, 7.11, 10.32], [6.5, 4.325, 5.205], [5.342, 8.586, 9.7], [8.153, 9.95, 10.465], [5.953, 2.95, 5.807], [1.289, 8.081, 9.066], [4.645, 6.053, 9.804], [3.918, 0.04, 8.393], [0.39, 4.05, 10.104], [10.164, 2.708, 10.755], [4.075, 8.916, 8.742], [9.634, 3.344, 5.336], [9.035, 6.769, 6.008], [1.346, 0.962, 8.198], [1.029, 0.709, 12.589], [2.59, 0.49, 12.129], [6.416, 5.857, 5.627], [0.068, 8.829, 9.776], [2.049, 9.017, 6.047], [6.95, 1.624, 9.584], [10.226, 0.905, 8.229], [7.189, 6.538, 9.716], [4.352, 7.884, 7.499], [3.193, 3.701, 6.156], [0.984, 6.475, 9.142], [2.065, 6.254, 13.903], [0.735, 9.336, 5.19], [2.776, 8.481, 9.705], [2.925, 4.926, 14.369], [9.304, 1.963, 7.395], [4.364, 0.814, 15.493], [8.743, 6.346, 7.58], [9.842, 10.011, 7.502], [0.582, 2.189, 11.99], [4.4, 3.028, 5.242], [5.698, 7.312, 11.895], [3.531, 5.275, 6.637], [5.068, 3.435, 9.753], [2.694, 4.499, 9.072], [7.236, 1.981, 5.491], [2.794, 10.474, 6.155], [9.833, 9.723, 5.902], [7.792, 6.409, 5.052], [7.073, 0.612, 10.911], [7.674, 1.301, 12.225], [3.943, 6.858, 6.263], [9.952, 1.452, 9.737], [7.516, 4.09, 8.675], [5.674, 0.551, 16.464], [2.828, 7.73, 5.449], [3.059, 2.506, 7.278], [2.815, 0.906, 7.507], [3.597, 4.345, 11.624], [6.201, 7.313, 15.026], [4.764, 10.119, 14.366], [7.084, 2.399, 14.79], [2.729, 5.498, 17.317], [0.112, 5.466, 23.237], [-0.095, 4.218, 18.317], [7.824, 3.088, 13.124], [7.819, 1.43, 16.237], [1.863, 8.13, 22.132], [7.11, 5.466, 23.237], [5.263, 4.872, 15.873], [8.993, 4.596, 13.814], [7.112, 6.718, 21.653], [6.083, 5.736, 18.672], [8.861, 8.129, 22.135], [2.508, 0.211, 19.198], [7.109, 3.994, 21.849], [5.358, 2.879, 22.139], [0.11, 9.245, 21.849], [8.859, 4.318, 23.664], [7.112, 0.214, 23.243], [7.109, 1.468, 21.661], [3.473, 8.103, 17.679], [0.111, 0.213, 23.243], [5.366, 9.567, 23.664], [1.861, 4.316, 23.667], [1.018, 0.896, 16.155], [2.054, 2.909, 20.025], [7.114, 9.247, 21.846], [1.156, 6.009, 12.624], [6.923, 9.076, 19.31], [7.302, 2.64, 17.736], [5.356, 1.51, 23.615], [3.877, 3.064, 17.946], [1.859, 6.758, 23.605], [3.371, 3.909, 16.189], [5.361, 6.761, 23.607], [3.61, 5.466, 23.235], [3.723, 1.74, 19.419], [3.607, 3.993, 21.847], [8.859, 9.565, 23.667], [8.862, 1.508, 23.615], [1.674, 7.419, 16.983], [8.628, 8.16, 19.905], [6.312, 9.199, 15.683], [1.858, 1.506, 23.618], [0.163, 2.639, 19.354], [5.358, 4.32, 23.661], [3.593, 9.071, 19.354], [5.352, 2.921, 20.068], [5.283, 8.139, 20.05], [1.859, 2.876, 22.142], [0.11, 6.718, 21.652], [3.611, 6.719, 21.652], [1.863, 9.564, 23.662], [0.175, 7.113, 18.187], [8.863, 6.759, 23.609], [8.046, 0.166, 18.876], [1.956, 8.216, 20.035], [0.111, 1.466, 21.66], [3.02, 0.54, 16.294], [0.205, 1.155, 18.15], [8.859, 2.878, 22.141], [6.474, 6.147, 16.788], [3.608, 1.467, 21.66], [5.364, 8.13, 22.133], [8.76, 2.856, 20.058], [3.613, 0.213, 23.242], [3.615, 9.246, 21.848], [5.343, 0.262, 19.38], [7.037, 1.84, 19.448], [0.111, 3.993, 21.85], [4.22, 2.276, 14.776], [0.935, 9.357, 16.849], [0.089, 9.423, 19.066], [9.626, 5.776, 11.896], [9.664, 2.008, 15.854], [0.953, 0.638, 14.179], [5.084, 5.731, 13.639], [1.619, 2.923, 16.105], [4.385, 2.285, 12.395], [10.174, 4.336, 15.895], [3.221, 7.364, 13.58], [8.338, 5.644, 16.914], [4.054, 9.149, 12.31], [8.952, 5.828, 19.156], [4.037, 5.248, 19.352], [6.158, 3.918, 12.611], [5.524, 0.29, 11.338], [1.132, 6.618, 15.209], [8.003, 10.001, 15.568], [6.616, 8.286, 17.498]]}, "notes_on_the_results": {"known_limit": "Where our DFT code holds a lanthanide's 4f shell in the core, it uses pslibrary's PAW files with an added f projector. That projector was set by agreement with VASP, so a repeat in VASP isn't wholly independent. "}, "run_times": ["melt and quench of 2 cells with the learned potential PET-MAD, 64 runs (164 atoms): 2,612 to 6,873 s each on 4 vCPUs (AMD EPYC, Intel Xeon).", "r²SCAN relaxation in our DFT code, 126 runs (164 atoms): 172 to 1,145 s each on 16 vCPUs (AMD EPYC, Intel Xeon).", "HSE06 single point in our DFT code, 4 runs (164 atoms): 485 to 807 s each on 16 vCPUs (AMD EPYC, Intel Xeon)."]}